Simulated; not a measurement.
{"formula": "LaRhAuGe2", "space_group": "P4/nmm", "property": "plasma frequency and Fermi velocity", "method": {"name": "r²SCAN", "program": "The DFT code and BoltzTraP2 26.3.1", "known_error": "In our tests on 28 metals, its plasma frequencies missed the measured ones by 13% in the median and were mostly too high, most of all in the magnets Fe and FeSn, at 1.7 and 2.6 times the measured."}, "notes": ["BoltzTraP2 interpolated the bands from 660 irreducible k-points. The sums over the Fermi surface are at 300 K, without spin–orbit coupling. The plasma frequency is Drude's, unscreened. All electrons are taken to have one mean free path λ, which isn't calculated. Correlations that make electrons heavier are left out."], "structure": {"origin_choice": 2, "cell": {"a": 4.424, "c": 10.107}, "sites": [["La", "2c", 0.25, 0.25, 0.2552], ["Rh", "2c", 0.25, 0.25, 0.6116], ["Au", "2a", 0.75, 0.25, 0], ["Ge", "2b", 0.75, 0.25, 0.5], ["Ge", "2c", 0.25, 0.25, 0.8492]], "relaxed_in": "r²SCAN", "starting_structure": "a calculated one, made by putting other elements into a structure from the Materials Project or the Crystallography Open Database and relaxing it with the learned potential PET-OMat"}, "values": {"plasma_frequency_eV": 4.75, "rms_fermi_velocity_1e5_m_per_s": 6.19, "resistivity_times_mean_free_path_1e-16_ohm_m2": 13.9, "lowest_plasma_frequency_eV": 3.79, "highest_plasma_frequency_eV": 5.17, "resistivity_times_mean_free_path_along_best_axis_1e-16_ohm_m2": 12.0, "resistivity_times_mean_free_path_along_worst_axis_1e-16_ohm_m2": 20.2}, "ground_state": {"method": "r²SCAN", "program": "dft", "energy_above_hull_meV_per_atom": 0, "magnetic_order": "none"}, "notes_on_the_results": {"notes": ["The plasma frequency is 5.17 eV in the ab plane and 3.79 along c, with a root mean square of 4.75. On their own k-mesh, these sums have 0.45 states per eV and atom at the Fermi level.", "The resistivity times λ is 12.0 × 10⁻¹⁶ Ω m² in the ab plane and 20.2 along c, with a harmonic mean of 13.9."]}, "run_times": {"this_property": ["r²SCAN single point with band energies (10 atoms, 256 k-points, bands at 50 k-points): 23 s on 4 vCPUs (AMD EPYC).", "r²SCAN single point with band energies, 6 runs (10 atoms, 256 k-points): from 12 s (bands at 270 k-points) to 27 s (bands at 320 k-points) on 16 vCPUs (AMD EPYC), summing to 2.0 min.", "BoltzTraP2, band interpolation and Boltzmann transport, 4 runs (10 atoms, 7 bands): from 6 s (50 irreducible k-points) to 9 s (660 irreducible k-points) on 4 vCPUs (AMD EPYC), summing to 28 s.", "Together these used 36 vCPU-minutes."]}}